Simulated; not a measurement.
{"formula": "CrFePd4", "space_group": "P4/mmm", "property": "magnetic moments under pressure", "method": {"name": "r²SCAN, from cells of slightly less and more volume with the shape and atoms relaxed, at 0 K", "program": "dft", "known_error": "In our tests of r²SCAN on three strongly magnetic metals, the net moment's fall with pressure was within 12% of the measured one in two of them, but three times too small in YFe₂, and in 29 crystals whose d ln m/d ln V was 1 or more, another meta-GGA found no magnetic order in half, and typically differed by a factor of two in the rest."}, "notes": ["The remaining notes are on the crystal's structure and ground state.", "r²SCAN puts the magnetic metals Cr, Fe and Co too low in energy beside many of their compounds, so one that has been made can seem unstable, most of all where that element is among its competing phases.", "r²SCAN can give a metal moments that are too large, or that the real one lacks, and can choose the wrong order."], "values": {"log_moment_slope_with_log_volume": 0.53, "hydrostatic_bulk_modulus_GPa": 166}, "structure": {"cell": {"a": 2.756, "c": 11.332}, "sites": [["Cr", "1a", 0, 0, 0], ["Fe", "1d", 0.5, 0.5, 0.5], ["Pd", "2g", 0, 0, 0.3436], ["Pd", "2h", 0.5, 0.5, 0.1625]], "relaxed_in": "r²SCAN", "starting_structure": "a calculated one from the Alexandria database"}, "ground_state": {"method": "r²SCAN", "program": "dft", "energy_above_hull_meV_per_atom": 7, "magnetic_order": "antiferromagnetic"}, "notes_on_the_results": {"notes": ["With 2% less and more volume (steps of 0.02 in ln V), and the shape and atoms relaxed, in the same magnetic order, the pressure changes by +3.49 and −3.15 GPa, which is a bulk modulus of 166 GPa. Each 1% of volume changes a by 0.35% and c by 0.29%.", "The integral of the spin density's size, which is 1.30 μB per atom, changes by −1.09% when squeezed and by +1.04% when stretched, so d ln m/d ln V is 0.53."]}, "run_times": {"this_property": ["r²SCAN relaxation in a fixed cell, 7 runs (24 atoms, 324 k-points, spin-polarised): from 37 s (2 steps) to 2.4 min (3 steps) on 16 vCPUs, summing to 9.1 min."]}}